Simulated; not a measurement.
{"material": "amorphous SiO₂/largely crystalline HfO₂ with an oxide layer of Ac", "family": "dipole layers between amorphous silica and largely crystalline hafnia", "design": {"dopant": "Ac", "codopant": null, "share": 50}, "added_cations_1e14_per_cm2": {"Ac": 7.26}, "method": "Learned potentials made this structure. NEP89 quenched the two films, and PET-MAD relaxed them, and then, with every mass set to 25 u, melted the middle of the stack at 5000 K, held it at 3200 K for 4.5 ps, cooled it to 1400 K in 9 ps and then to 100 K, and relaxed it. r²SCAN at 500 eV (PAW, Γ point, dipole correction) then relaxed it for up to 12 steps, towards 0.12 eV/Å. Atoms tagged 0 stayed where the potentials put them, and those tagged 2 moved as one body. The undoped stacks' and crystalline oxides' values were calculated beforehand in the DFT code, with the same PAW files. A threshold shift is the vacuum step of a blank, which is the same stack with a layer of HfO₂, less this stack's.", "check_against_measurements": "This method missed its check: for six elements, differences between mean shifts were 0.32 V off, where 0.25 was allowed and predicting no change gives 0.44. That supports a large change's direction, and not its size. The other quantities are unchecked. No measured shift was compared for Ac.", "limits": "There is no silicon channel, gate metal or fixed charge, and the layer was put at the interface by hand. The potentials have no explicit long-range electrostatics. PET-MAD's energies favour large dipoles more than r²SCAN's do, so it probably exaggerates differences between layers. The slab's free faces can set its gap. The melt's height is fixed by an assumed volume for each oxide, which the added thickness mostly repeats.", "note": "This is one small glass. Its step scatters from glass to glass by 0.6 to 1.2 V, depending on the layer, so only the mean of many is a prediction. A state's shares are as the DFT code divides it among the atoms, and another division would give other shares.", "zero_of_the_shifts": "The blank only adds HfO₂ to HfO₂, which should shift nothing, yet its vacuum step lies 0.26 ± 0.05 V from that of the stack with no layer, for an unknown cause. So the zero of these shifts is unsure by about that much, and those from the blank were mostly more negative than the measured ones.", "threshold_shift_of_all_cells_V": {"mean": -0.705, "standard_error": 0.076, "cells": 128, "mean_from_the_stack_with_no_layer": -0.44}, "r2SCAN": {"vacuum_step_hafnia_less_silica_eV": -1.356, "slab_gap_eV": 4.388, "highest_filled_state_shares": {"Si": 0.0, "O": 0.95, "Hf": 0.04, "Ac": 0.0}, "lowest_empty_state_shares": {"Si": 0.04, "O": 0.63, "Hf": 0.1, "Ac": 0.23}, "threshold_shift_V": -0.561, "largest_force_left_eV_per_angstrom": 0.097, "dopants": {"Ac": {"effective_coordination_number": 5.72, "oxygen_bond_angstrom": 2.542, "share_of_its_oxygens_on_Si": 0.67, "share_of_its_oxygens_on_Hf": 0.39}}, "Si_O_Si_bridges": 39, "oxygens_on_one_Si": 18, "O_O_bonds": 0}, "structure_from_the_learned_potentials": {"cell_angstrom": [10.5, 10.5, 30.0], "elements": "Si Si O O Si O Si O O O O O Si O O O Si O O O O Si O O Si O O O O O Si O O O O O O Si O O Si O O O Si O O O O O O Si O Si O O O Si O Si Si O Si Si Si Si Si O Si O Si O O O O Hf O Hf O O Hf O O Hf Hf Hf O Hf Hf O Hf O O O O O O O O Hf Hf O O O Hf Hf O Hf O O O O O Hf O O Hf Hf O O O Hf O O O O O Hf O O O Hf Hf O O O O Hf Hf Hf O O O O O O Ac Ac O O Ac Ac O O O O O Ac Ac O Ac Ac O O", "tags": "11101100101010010100111100111001100011101110011100100000011110100000011022212222111112112111122221212221221222112112221111211121112221221121212111111111111111111111", "positions_angstrom": [[8.71, 6.574, 12.689], [0.745, 5.316, 11.116], [9.708, 7.8, 10.04], [8.092, 8.083, 7.892], [0.223, 2.961, 9.226], [7.54, 6.343, 11.554], [3.524, 4.917, 7.917], [3.116, 3.634, 6.973], [0.078, 2.096, 10.579], [4.098, 6.416, 5.425], [5.131, 2.252, 9.284], [0.769, 2.7, 5.996], [6.095, 1.188, 14.392], [2.774, 8.664, 6.395], [2.64, 6.227, 7.558], [2.315, 6.712, 14.508], [5.498, 5.743, 6.058], [0.4, 4.521, 9.754], [1.29, 6.825, 5.47], [4.812, 10.078, 5.989], [1.669, 9.16, 9.794], [4.809, 3.55, 10.154], [8.854, 8.171, 13.061], [3.95, 8.352, 13.196], [6.309, 0.128, 6.184], [5.06, 5.32, 7.564], [2.571, 1.813, 16.488], [1.528, 6.692, 10.629], [3.566, 4.476, 9.487], [6.863, 2.955, 7.627], [2.055, 2.389, 6.952], [4.051, 7.946, 10.147], [0.704, 8.642, 12.121], [10.346, 6.828, 7.811], [1.585, 2.335, 8.511], [8.13, 5.674, 8.905], [10.09, 5.904, 12.114], [3.797, 7.364, 14.592], [1.821, 4.562, 12.008], [6.619, 6.899, 6.002], [10.171, 9.202, 13.252], [7.53, 1.41, 9.869], [8.4, 3.954, 10.989], [3.594, 10.123, 8.424], [2.75, 7.057, 6.164], [5.961, 4.735, 10.282], [4.267, 3.246, 11.614], [3.658, 10.258, 11.254], [6.418, 1.572, 5.424], [9.166, 7.465, 5.57], [2.835, 0.187, 13.719], [3.431, 10.082, 6.818], [10.021, 4.987, 6.059], [7.791, 7.989, 6.284], [2.642, 0.963, 6.454], [6.151, 4.342, 5.45], [6.517, 0.387, 7.769], [0.723, 8.128, 10.59], [4.893, 6.237, 14.184], [3.322, 9.329, 9.845], [4.004, 9.964, 12.883], [9.66, 3.036, 7.98], [7.559, 5.129, 10.385], [9.029, 7.041, 8.731], [10.364, 6.546, 6.2], [6.956, 3.012, 5.994], [6.589, 1.735, 8.654], [8.534, 3.008, 5.597], [9.867, 3.431, 6.405], [0.13, 8.95, 14.792], [3.394, 2.62, 15.328], [7.341, 9.453, 5.731], [5.855, 7.35, 24.57], [8.247, 9.099, 22.562], [3.047, 0.349, 24.517], [5.361, 0.431, 19.208], [5.526, 2.1, 22.758], [9.664, 0.346, 23.048], [5.854, 0.35, 24.57], [2.998, 9.1, 22.56], [0.013, 3.77, 19.083], [9.879, 0.24, 12.986], [1.583, 0.251, 20.628], [2.748, 2.016, 20.522], [0.032, 7.436, 19.028], [6.998, 9.099, 24.147], [3.789, 5.271, 18.566], [7.853, 2.196, 20.443], [4.413, 7.35, 23.043], [9.215, 2.18, 18.86], [2.75, 9.066, 20.33], [9.773, 0.385, 17.074], [6.968, 7.186, 20.076], [5.526, 5.599, 22.758], [2.997, 2.101, 22.56], [0.605, 0.346, 24.573], [2.997, 5.603, 22.561], [8.36, 3.441, 16.295], [8.295, 3.85, 24.522], [2.902, 3.528, 17.87], [1.75, 5.597, 24.148], [5.854, 3.851, 24.571], [0.275, 9.098, 22.76], [6.77, 0.402, 20.686], [7.0, 5.599, 24.148], [1.75, 2.097, 24.148], [6.95, 6.796, 16.595], [6.999, 2.098, 24.148], [0.605, 3.848, 24.576], [3.046, 3.849, 24.516], [6.623, 9.396, 18.593], [3.93, 9.454, 18.735], [8.247, 2.1, 22.563], [8.102, 5.592, 20.514], [1.742, 7.15, 20.045], [3.047, 7.35, 24.519], [9.662, 7.347, 23.048], [4.414, 3.85, 23.044], [4.112, 0.379, 20.895], [1.074, 4.326, 17.355], [6.992, 3.977, 20.263], [3.165, 5.559, 20.478], [0.275, 5.597, 22.761], [6.871, 2.411, 13.705], [4.143, 7.388, 20.818], [9.429, 7.43, 20.879], [0.274, 2.098, 22.763], [8.16, 1.68, 17.017], [4.048, 3.797, 21.01], [9.209, 9.004, 18.852], [0.606, 7.347, 24.573], [1.751, 9.096, 24.147], [9.663, 3.847, 23.049], [9.531, 5.576, 19.008], [8.296, 7.35, 24.522], [8.296, 0.348, 24.52], [2.415, 3.046, 14.15], [7.863, 9.067, 20.379], [4.414, 0.351, 23.045], [0.052, 0.35, 19.16], [5.525, 9.1, 22.757], [9.326, 0.326, 20.781], [8.247, 5.601, 22.563], [3.954, 2.058, 18.895], [7.094, 0.543, 15.558], [4.77, 1.8, 15.087], [8.515, 8.644, 16.34], [6.628, 4.817, 15.265], [8.533, 5.833, 14.126], [6.75, 1.753, 18.443], [2.177, 2.077, 12.031], [3.899, 6.15, 11.66], [9.489, 3.755, 20.913], [3.917, 3.945, 16.176], [1.76, 4.077, 20.028], [3.921, 8.263, 15.931], [1.279, 2.025, 18.881], [5.246, 7.367, 18.185], [8.429, 1.814, 11.872], [10.406, 7.194, 16.982], [1.981, 9.917, 16.166], [0.489, 5.538, 15.332], [1.251, 9.236, 18.597], [5.495, 0.065, 13.307]]}, "structure_after_r2SCAN": {"cell_angstrom": [10.5, 10.5, 30.0], "elements": "Si Si O O Si O Si O O O O O Si O O O Si O O O O Si O O Si O O O O O Si O O O O O O Si O O Si O O O Si O O O O O O Si O Si O O O Si O Si Si O Si Si Si Si Si O Si O Si O O O O Hf O Hf O O Hf O O Hf Hf Hf O Hf Hf O Hf O O O O O O O O Hf Hf O O O Hf Hf O Hf O O O O O Hf O O Hf Hf O O O Hf O O O O O Hf O O O Hf Hf O O O O Hf Hf Hf O O O O O O Ac Ac O O Ac Ac O O O O O Ac Ac O Ac Ac O O", "tags": "11101100101010010100111100111001100011101110011100100000011110100000011022212222111112112111122221212221221222112112221111211121112221221121212111111111111111111111", "positions_angstrom": [[8.648, 6.653, 12.6], [0.656, 5.271, 11.09], [9.685, 7.794, 10.03], [8.092, 8.083, 7.892], [0.21, 2.957, 9.208], [7.494, 6.369, 11.478], [3.524, 4.917, 7.917], [3.116, 3.634, 6.973], [0.046, 2.072, 10.53], [4.098, 6.416, 5.425], [5.12, 2.203, 9.27], [0.769, 2.7, 5.996], [6.001, 1.047, 14.218], [2.774, 8.664, 6.395], [2.64, 6.227, 7.558], [2.368, 6.55, 14.139], [5.498, 5.743, 6.058], [0.327, 4.524, 9.698], [1.29, 6.825, 5.47], [4.812, 10.078, 5.989], [1.647, 9.069, 9.642], [4.805, 3.507, 10.134], [8.807, 8.276, 12.847], [4.016, 8.249, 13.039], [6.309, 0.128, 6.184], [5.06, 5.32, 7.564], [2.452, 1.645, 16.273], [1.474, 6.618, 10.584], [3.558, 4.433, 9.462], [6.863, 2.955, 7.627], [2.055, 2.389, 6.952], [4.009, 7.843, 10.038], [0.75, 8.642, 12.009], [10.346, 6.828, 7.811], [1.585, 2.335, 8.511], [8.13, 5.674, 8.905], [10.043, 5.921, 12.116], [3.807, 7.242, 14.392], [1.668, 4.447, 11.982], [6.619, 6.899, 6.002], [10.207, 9.183, 13.131], [7.578, 1.424, 9.817], [8.384, 3.969, 11.058], [3.594, 10.123, 8.424], [2.75, 7.057, 6.164], [5.963, 4.677, 10.228], [4.237, 3.238, 11.586], [3.594, 10.172, 11.151], [6.418, 1.572, 5.424], [9.166, 7.465, 5.57], [2.815, 0.034, 13.631], [3.431, 10.082, 6.818], [10.021, 4.987, 6.059], [7.791, 7.989, 6.284], [2.642, 0.963, 6.454], [6.151, 4.342, 5.45], [6.517, 0.387, 7.769], [0.729, 8.077, 10.505], [4.928, 6.13, 14.022], [3.298, 9.23, 9.768], [3.969, 9.849, 12.75], [9.66, 3.036, 7.98], [7.545, 5.106, 10.372], [9.029, 7.041, 8.731], [10.364, 6.546, 6.2], [6.956, 3.012, 5.994], [6.589, 1.735, 8.654], [8.534, 3.008, 5.597], [9.867, 3.431, 6.405], [0.12, 8.733, 14.626], [3.312, 2.452, 15.153], [7.341, 9.453, 5.731], [5.447, 7.11, 24.273], [7.84, 8.859, 22.266], [2.64, 0.11, 24.22], [5.038, 0.229, 18.961], [5.118, 1.86, 22.462], [9.256, 0.106, 22.751], [5.447, 0.11, 24.273], [2.59, 8.861, 22.264], [-0.31, 3.534, 18.71], [10.036, 0.256, 12.971], [1.22, 0.027, 20.394], [2.384, 1.798, 20.225], [-0.303, 7.189, 18.73], [6.591, 8.859, 23.85], [3.466, 5.109, 18.328], [7.509, 1.966, 20.138], [4.005, 7.11, 22.746], [8.932, 1.907, 18.63], [2.39, 8.85, 20.031], [9.566, 0.14, 16.84], [6.626, 6.94, 19.852], [5.118, 5.359, 22.461], [2.589, 1.861, 22.264], [0.198, 0.107, 24.276], [2.589, 5.363, 22.264], [8.302, 3.184, 16.134], [7.888, 3.611, 24.225], [2.663, 3.35, 17.625], [1.343, 5.357, 23.851], [5.447, 3.611, 24.275], [-0.132, 8.858, 22.463], [6.396, 0.214, 20.466], [6.592, 5.359, 23.851], [1.343, 1.858, 23.851], [6.778, 6.556, 16.506], [6.592, 1.859, 23.852], [0.197, 3.608, 24.279], [2.638, 3.61, 24.219], [6.265, 9.173, 18.431], [3.559, 9.292, 18.42], [7.839, 1.861, 22.267], [7.779, 5.346, 20.199], [1.368, 6.891, 19.797], [2.639, 7.11, 24.222], [9.255, 7.108, 22.751], [4.006, 3.611, 22.747], [3.734, 0.128, 20.618], [0.838, 4.079, 17.06], [6.649, 3.738, 19.952], [2.77, 5.356, 20.196], [-0.133, 5.358, 22.464], [6.788, 2.31, 13.62], [3.766, 7.177, 20.538], [9.072, 7.166, 20.607], [-0.133, 1.858, 22.466], [7.983, 1.417, 16.777], [3.652, 3.57, 20.735], [8.871, 8.74, 18.556], [0.199, 7.108, 24.276], [1.344, 8.856, 23.85], [9.255, 3.607, 22.752], [9.197, 5.328, 18.696], [7.888, 7.11, 24.226], [7.888, 0.108, 24.224], [2.326, 2.932, 14.008], [7.511, 8.828, 20.082], [4.007, 0.111, 22.748], [-0.28, 0.094, 18.918], [5.118, 8.861, 22.46], [8.955, 0.058, 20.515], [7.839, 5.362, 22.266], [3.673, 1.869, 18.677], [6.966, 0.289, 15.322], [4.694, 1.633, 14.958], [8.342, 8.32, 15.935], [6.55, 4.628, 15.106], [8.441, 6.024, 14.089], [6.49, 1.477, 18.164], [2.13, 1.913, 11.909], [3.807, 6.03, 11.618], [9.145, 3.53, 20.612], [3.808, 3.78, 16.01], [1.408, 3.849, 19.705], [3.831, 8.089, 15.755], [0.968, 1.762, 18.602], [4.956, 7.159, 17.946], [8.439, 1.731, 11.857], [10.245, 6.935, 16.725], [1.881, 9.743, 16.054], [0.52, 5.357, 14.954], [0.93, 8.978, 18.418], [5.459, -0.015, 13.076]]}, "run_times": ["melt and quench of 2 cells with the learned potential PET-MAD, 64 runs (164 atoms): 2,915 to 5,634 s each on 4 vCPUs (AMD EPYC, Intel Xeon).", "r²SCAN relaxation, 128 runs (164 atoms): 361 to 2,056 s each on 16 vCPUs (AMD EPYC, Intel Xeon).", "HSE06 single point, 4 runs (164 atoms): 862 to 1,192 s each on 16 vCPUs (AMD EPYC)."]}